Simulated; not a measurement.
{"material": "amorphous Hf₉₀Ba₁₀ oxide", "nominal_atomic_percent": {"Ba": 3.45, "Hf": 31.03, "O": 65.52}, "how_its_cells_were_made": "The learned potential PET-MAD-S 1.6 cooled 6 melts of about 100 atoms (starting temperature 4200 to 4400 K) at 93 to 98 K/ps, with its pressure corrected to DFT's, to 45% of their starting temperature, and then to 300 K in a few ps. VASP, in r²SCAN+rVV10 without spin, then relaxed each glass's atoms and volume at 0 K. Springs kept the hot anions from pairing. So fast a quench leaves more disorder than a real glass has, and the composition may really crystallise or unmix.", "cell": "Number 4 of 6. One cell's values scatter about the glass's.", "atoms_in_the_cell": {"Ba": 4, "Hf": 31, "O": 66}, "structure": {"method": "A learned potential's quench, last relaxed in r²SCAN+rVV10 by our DFT code.", "cubic_cell_side_angstrom": 11.1, "positions_angstrom": {"Ba": [[1.23, 1.35, 2.45], [10.44, 4.85, 1.05], [2.81, 5.48, 3.61], [9.58, 10.58, 5.77]], "Hf": [[8.95, 2.05, 8.05], [3.08, 3.79, 0.39], [4.08, 9.51, 2.28], [5.21, 2.09, 2.83], [9.71, 5.54, 6.39], [0.35, 2.91, 5.68], [6.58, 2.81, 10.92], [10.96, 10.28, 10.2], [8.08, 5.03, 9.3], [1.24, 8.54, 3.5], [6.4, 10.92, 9.51], [7.02, 7.71, 6.23], [7.69, 8.38, 0.39], [9.44, 7.52, 3.74], [3.48, 2.83, 5.9], [4.78, 6.12, 10.48], [0.92, 1.85, 8.8], [6.86, 9.98, 3.35], [1.4, 5.23, 8.54], [6.38, 4.65, 4.65], [0.99, 8.02, 6.89], [8.8, 0.61, 1.39], [6.95, 5.48, 1.77], [2.03, 7.39, 0.24], [3.92, 8.54, 8.31], [3.39, 0.55, 10.43], [9.29, 8.0, 8.62], [4.84, 5.03, 7.65], [6.41, 1.4, 6.14], [4.19, 10.02, 5.43], [8.81, 2.53, 3.89]], "O": [[8.1, 6.46, 7.66], [5.78, 5.96, 6.11], [9.58, 2.39, 2.02], [6.13, 4.68, 9.3], [6.4, 10.72, 5.32], [5.05, 6.86, 8.54], [5.08, 0.16, 3.09], [7.85, 8.65, 4.53], [4.51, 3.54, 4.16], [2.41, 2.31, 10.25], [3.8, 2.19, 1.45], [1.62, 3.87, 1.64], [3.34, 5.83, 0.82], [7.23, 0.76, 7.95], [8.35, 9.71, 1.8], [10.63, 0.12, 0.83], [9.03, 4.1, 7.69], [5.06, 8.86, 4.03], [5.26, 4.28, 0.6], [3.63, 7.93, 10.34], [10.91, 9.26, 8.06], [8.14, 6.17, 5.05], [9.22, 9.25, 10.23], [0.78, 8.85, 0.08], [5.94, 9.19, 1.59], [8.71, 6.76, 10.2], [10.18, 0.98, 9.35], [7.84, 4.33, 3.2], [2.04, 2.32, 7.19], [9.88, 4.05, 4.93], [8.18, 0.52, 3.39], [2.31, 7.14, 8.07], [10.33, 7.42, 5.69], [1.04, 5.97, 10.41], [5.6, 5.73, 3.25], [3.13, 10.66, 0.96], [0.32, 3.69, 9.25], [5.21, 1.51, 10.11], [2.67, 8.01, 2.14], [3.19, 4.7, 6.67], [6.79, 2.18, 1.68], [7.56, 0.66, 10.89], [0.54, 4.78, 6.62], [10.75, 1.71, 7.12], [8.39, 1.89, 6.06], [10.8, 6.61, 8.06], [4.4, 10.39, 9.14], [8.11, 8.97, 7.32], [0.1, 6.88, 2.87], [8.06, 2.92, 9.59], [2.7, 9.41, 6.84], [10.53, 9.28, 3.75], [1.65, 0.01, 9.49], [1.82, 7.6, 5.07], [4.3, 0.95, 5.9], [8.35, 6.94, 2.04], [5.49, 3.26, 6.73], [6.28, 6.85, 0.41], [2.67, 10.07, 3.88], [6.69, 2.49, 4.41], [3.41, 4.79, 9.39], [6.67, 9.05, 9.92], [7.9, 4.49, 0.28], [5.24, 8.76, 6.76], [2.0, 2.92, 4.55], [10.62, 1.59, 4.41]]}}, "density": {"method": "The volume that VASP's r²SCAN+rVV10 gave after the learned potential's quench.", "known_error": "It was 4% from the measured density (root mean square) in 45 oxide glasses and dense films.", "g_per_cm3": 8.67}, "thermal_conductivity": {"method": "Calculated by the harmonic theory of Allen and Feldman, in r²SCAN+rVV10 without spin, by our plane-wave PAW DFT code. That relaxed the cell's atoms again at its volume, to 0.003 eV/Å, and found its force constants by perturbation theory, at 500 eV and Γ. They were interpolated to 4×4×4 wavevectors, with the long-ranged forces of the Born charges. A mode's diffusivity sums its couplings to the others by the heat flux, and we gave that sum's delta function a Gaussian's standard deviation of 1.1 meV, which is four spacings of the lower half of the modes. The modes have Bose–Einstein statistics, and the structure is frozen at every temperature. Anharmonicity, the long free paths of sound waves, any electrons' heat and a film's interfaces are left out.", "known_error": "It usually reads low, and it failed its check on films. For about 55 bulk oxide glasses at room temperature, it gave a median 0.8 of the measured value, and 0.65 to 1.1 for eight in ten. About a quarter of those were measured as diffusivities, which we multiplied by our own heat capacities. For 19 oxide and nitride films the median was 0.8 too, but that range was 0.5 to 1.6, and it predicted the changes between one laboratory's films no better than assuming none. In–Zn and In–Ga–Zn oxides read 0.45 to 0.75, and no oxide of Hf or Zr could be checked. Other temperatures are nearly unchecked, and the cold values can be much lower still, as Si₃N₄'s was at 100 K.", "cautions": ["Some of these results are doubtful; see the notes after them."], "at_300_k_w_per_m_k": 0.718, "along_x_y_and_z_at_300_k_w_per_m_k": [0.74, 0.679, 0.737], "by_temperature_w_per_m_k": {"100 K": 0.38, "150 K": 0.504, "200 K": 0.599, "250 K": 0.668, "300 K": 0.718, "400 K": 0.781, "500 K": 0.816, "600 K": 0.837}, "notes_on_the_results": {"cautions": ["In this cell, some interpolated modes away from Γ are imaginary, and are left out."]}}, "dielectric_response": {"method": "Perturbation theory in r²SCAN+rVV10 by our DFT code, on a shifted 2×2×2 mesh, with the ions' part from the harmonic modes at Γ. One soft mode can dominate that part in a cell.", "known_error": "These weren't themselves checked against measurements. In 356 oxide cells both constants were a median 2% above those of a method in VASP, whose static constant erred by about 25% against measured oxides. That one was 1.6 to 1.8 times too high for five of nine films with much La or Zr, and only 0.4 to 0.6 of the four highest measured constants, those of Nb₂O₅, SrTa₂O₆, LaLuO₃ and a bismuth borate.", "electronic_dielectric_constant": 4.09, "static_dielectric_constant": 18.4, "mean_born_charges_e": {"Ba": 2.84, "Hf": 4.8, "O": -2.43}}, "run_times": ["r²SCAN+rVV10 relaxation, perturbation theory with a field and Allen–Feldman sums in our DFT code (101 atoms): 899 s on 16 vCPUs (AMD EPYC)."]}